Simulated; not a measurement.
{"formula": "BaHI2", "space_group": "C2/m", "property": "refractive index and optical absorption", "method": {"name": "r²SCAN+rVV10 by independent particles, moved to HSE06's gap, without excitons, local fields, phonons or spin–orbit coupling", "program": "dft", "known_error": "In our tests on 54 crystals with direct gaps over 1.2 eV, it missed the refractive index measured below the gap by 3% on average, while Abbe numbers were about a quarter too high, and absorption near the edge was often only half the measured."}, "notes": ["If p, d or f levels of I form a band edge, spin–orbit coupling mixes them, which can brighten a weak or forbidden transition, though not one that parity forbids.", "The onsets rest on HSE06's gap, which is too narrow in such halides, and leave out excitons, which lower a real edge and so take back part of that error. In our tests on five, that gap lay from 1.5 eV under the measured edge of absorption to 0.3 above it.", "Coordinates of k are in the reciprocal axes of the conventional cell.", "The remaining notes are on the crystal's structure and ground state.", "The gap of a halide in r²SCAN+rVV10 is typically 25 to 35% too narrow, by our tests.", "With spin–orbit coupling a gap in r²SCAN+rVV10 is usually too narrow, so it needn't be nearer the real one than the gap without."], "caution": "Some of these results are doubtful; see the notes after them.", "structure": {"cell": {"a": 15.909, "b": 5.173, "c": 8.833, "beta": 121.76}, "sites": [["Ba", "4i", 0.2274, 0, 0.2294], ["H", "4i", 0.0011, 0, 0.9585], ["I", "4i", 0.1302, 0, 0.7764], ["I", "4i", 0.3867, 0, 0.6859]], "relaxed_in": "r²SCAN+rVV10", "starting_structure": "a calculated one from the Open Quantum Materials Database"}, "values": {"refractive_index_at_long_wavelengths": 1.86, "electronic_permittivity": 3.47, "refractive_index_at_589_nm": 1.91, "refractive_index_at_589_nm_by_polarisation": {"nearly perpendicular to the bc plane": 1.88, "along b": 1.93, "at 5° from c": 1.94}, "birefringence_at_long_wavelengths": 0.056, "birefringence_at_589_nm": 0.062, "abbe_number": 24, "onset_of_direct_absorption_at_1_per_μm_eV": 5.12, "onset_above_band_gap_eV": 0.53, "onset_of_direct_absorption_at_10_per_μm_eV": 5.33, "direct_absorption_at_589_nm_per_μm": 0, "efficiency_of_an_ideal_solar_cell_0.5_μm_thick_by_direct_absorption_percent": 0.0}, "ground_state": {"method": "r²SCAN+rVV10", "program": "dft", "energy_above_hull_meV_per_atom": 67, "magnetic_order": "none"}, "notes_on_the_results": {"notes": ["Every transition is moved up by 0.60 eV, which makes the least direct gap 4.82 eV, as in HSE06. The band gap in HSE06 is 4.59 eV, and without phonons nothing is absorbed between the two.", "The transition across r²SCAN+rVV10's least direct gap, at the zone-boundary point k = (1, 0, −0.5), is weak: its Kane energy 2|p|²/m is 0.03 eV, as a mean over polarisations. The first transition at that point whose mean Kane energy is 1 eV or more lies 0.74 eV higher.", "The polarisations' onsets lie close together: their spread, from where one reaches 1 per μm to where all do, is 0.04 eV.", "Up to 12 eV, the mean ε₂, smoothed by 0.1 eV, has a peak of 6.9 at 7.5 eV.", "Spin–orbit coupling, which is left out, narrows the least direct gap by 0.15 eV, and may move the onsets by as much.", "The remaining notes are on the crystal's structure and ground state.", "The crystal's relaxation began in space group P-1 with 8 atoms in the primitive cell, and ended within 0.03 Å of the higher symmetry of space group C2/m.", "The crystal's strongest bonds, judged by their lengths, formed layers before its relaxation, and now form a three-dimensional network."]}, "run_times": {"this_property": ["HSE06 single point with band energies (8 atoms, 24 k-points, bands at 7 k-points): 16 s on 16 vCPUs (Intel Xeon).", "r²SCAN+rVV10 single point with independent-particle optics (8 atoms, 64 k-points, 108 bands, k·p interpolation between the k-points): 98 s on 4 vCPUs (Intel Xeon).", "r²SCAN+rVV10 single point with independent-particle optics (8 atoms, 64 k-points, 1 k-point for the optics, 35 empty bands): 48 s on 4 vCPUs (Intel Xeon).", "Together these used 14 vCPU-minutes."]}}